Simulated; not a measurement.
{"formula": "Mn3O5F", "space_group": "P-1", "property": "Bader charges", "method": {"name": "r²SCAN+U (U = 1.7 eV on Mn), with Bader's analysis of the density", "program": "our DFT code", "known_error": "In our tests on over 100 crystals, our DFT code's and VASP's mean charges of an element differed by 0.01 e in the median, and by about 0.3 e at most, in perchlorates, where our DFT code's match a calculation with all the electrons."}, "notes": ["Sites are numbered by element in the order of the structure's list, and are given only where an element's atoms differ by 0.05 e or more.", "A Bader charge is not an oxidation state: in a salt it's usually smaller, and in an alloy it also counts how the atoms share the space.", "Our own script averages the atoms' charges, and gives any maximum of the density on a bond between two like atoms of a non-metal or metalloid to those atoms.", "Electrons between the atoms, as in an electride, count as an atom's unless the density has a maximum there.", "The remaining notes are on the crystal's structure and ground state.", "r²SCAN+U can choose the wrong magnetic order, or give one to a crystal that really has none."], "caution": "The crystal's structure or ground state is in some doubt; see the notes after the results.", "values": {"mean_charges_e": {"Mn": 2.01, "O": -1.06, "F": -0.74}, "charges_of_unlike_sites_e": {"Mn1": 2.0, "Mn2": 1.91, "Mn3": 2.02, "Mn4": 2.05, "O1": -1.08, "O2": -1.05, "O3": -1.01, "O4": -1.07, "O5": -1.07}, "mean_basin_volumes_Å3": {"Mn": 7.0, "O": 11.3, "F": 10.8}}, "structure": {"cell": {"a": 5.333, "b": 5.377, "c": 6.886, "alpha": 73.49, "beta": 72.95, "gamma": 73.65}, "sites": [["Mn", "1a", 0, 0, 0], ["Mn", "1b", 0, 0, 0.5], ["Mn", "2i", 0.3486, 0.3339, 0.1594], ["Mn", "2i", 0.3568, 0.307, 0.6686], ["O", "2i", 0.1088, 0.0957, 0.7046], ["O", "2i", 0.2389, 0.2277, 0.9627], ["O", "2i", 0.3054, 0.6895, 0.0013], ["O", "2i", 0.3586, 0.9826, 0.3304], ["O", "2i", 0.4318, 0.4398, 0.3717], ["F", "2i", 0.0334, 0.6065, 0.6811]], "relaxed_in": "r²SCAN+U (U = 1.7 eV on Mn)", "starting_structure": "a calculated one from the Materials Project"}, "ground_state": {"method": "r²SCAN+U", "program": "our DFT code", "energy_above_hull_meV_per_atom": 33, "magnetic_order": "ferromagnetic", "kind_of_order_is_decided_in_this_method": false}, "notes_on_the_results": {"notes": ["The remaining notes are on the crystal's structure and ground state.", "The crystal comes out as a metal with its U, which suits insulators: a U favours moments, and an order of charges or orbitals that would open a gap can be missed."]}, "run_times": {"this_property": ["Our DFT code, r²SCAN+U single point with Bader charges (18 atoms, 528 k-points, spin-polarised): 2.4 min on 16 vCPUs (AMD EPYC)."]}}